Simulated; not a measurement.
{"formula": "Cs3Pu3SbSe8", "space_group": "R-3m", "property": "orbital make-up of the electronic states", "method": {"name": "r²SCAN+rVV10, with Löwdin's projections of the states", "program": "our DFT code", "known_error": "In our tests on 61 crystals, our DFT code and VASP agreed within 0.05 eV on a centre and 1 point on a share nine times in ten, but another choice of orbitals often changes a share by 10 to 60% of itself, and typically moves a centre by 0.1 eV, or by 0.3 for an early metal's d and 0.7 for a metal's p."}, "notes": ["Our DFT code projects the states on free atoms' orbitals, made orthogonal by Löwdin's method, and our own script averages over energy, so counts and shares are approximate.", "A shell's centre is the mean energy of the middle 80% of its filled states, over all its element's atoms, and its marks are the means around their 10% and 90% points. Its count includes its share of the bonds, so a formally empty shell has one too.", "In reality the 5f states of Pu are much changed by spin–orbit coupling and by correlation, which are left out, so their figures are only a rough guide.", "Densities of states are of both spins, and are converged to about 5%, except beside narrow peaks and in dips. Those at the Fermi level are averaged over about 0.1 eV, so beside a steep edge they take in its tail.", "The empty d shell of Cs isn't projected on, though those of Ca, Sr and Ba are. So the other atoms' figures take in part of that weight, and can read up to about a fifth higher than they would beside one of those three.", "The rest of the states lies in shells that aren't named, such as most elements' outer s, or in no orbital, as between the atoms. Most metals' empty p shells aren't projected on, so their neighbours' counts and shares take in part of that weight.", "The d shell of Pu is wide enough to take in part of the neighbours' states, so its weight in the filled states and at the Fermi level can be too high.", "These states are calculated without spin–orbit coupling, which would split Cs 5p, Sb 5p and Se 4p.", "The remaining notes are on the crystal's structure and ground state.", "A partly filled 5f shell has several states in r²SCAN, and a calculation can end in one that is up to 0.1 eV per atom above the lowest, with another gap and another ranking of the magnetic orders.", "r²SCAN+rVV10 can give a metal moments that are too large, or that the real one lacks, and can choose the wrong order."], "caution": "The crystal's structure or ground state is in some doubt; see the notes after the results.", "structure": {"cell": {"a": 8.489, "c": 25.097}, "sites": [["Cs", "9d", 0.5, 0, 0.5], ["Pu", "9e", 0.5, 0, 0], ["Sb", "3a", 0, 0, 0], ["Se", "6c", 0, 0, 0.2709], ["Se", "18h", 0.167, 0.833, 0.6059]], "relaxed_in": "r²SCAN+rVV10", "starting_structure": "a calculated one from the Alexandria database"}, "values": {"filled_shells": {"Cs 5p": {"electrons_per_atom": 6.0, "centre_eV": -9.07, "lower_mark_eV": -9.5, "upper_mark_eV": -8.9}, "Pu 6d": {"electrons_per_atom": 2.1, "centre_eV": null, "lower_mark_eV": null, "upper_mark_eV": -1.6}, "Pu 5f": {"electrons_per_atom": 5.2, "centre_eV": -1.25, "lower_mark_eV": -2.2, "upper_mark_eV": -0.3}, "Sb 5s": {"electrons_per_atom": 1.9, "centre_eV": -8.03, "lower_mark_eV": -12.3, "upper_mark_eV": -0.8}, "Sb 5p": {"electrons_per_atom": 2.3, "centre_eV": null, "lower_mark_eV": null, "upper_mark_eV": -2.8}, "Se 4p": {"electrons_per_atom": 4.6, "centre_eV": -2.4, "lower_mark_eV": -3.8, "upper_mark_eV": -1.3}}, "states_at_the_fermi_level_per_eV_per_atom": 0.65, "mean_states_per_eV_per_atom_in_ranges_from_the_fermi_level": {"−1.5 to 0 eV": 0.74, "−0.3 to 0 eV": 0.54, "0 to 0.3 eV": 0.22, "0 to 1.5 eV": 0.31}, "shares_at_the_fermi_level_percent": {"Pu 5f": 94, "Se 4p": 4, "Pu 6d": 1, "the rest": 1}, "states_at_the_fermi_level_per_eV_per_atom_of_its_element": {"Pu 6d": 0.041, "Pu 5f": 3.05, "Sb 5s": 0.024, "Sb 5p": 0.003, "Se 4p": 0.049}}, "ground_state": {"method": "r²SCAN+rVV10", "program": "our DFT code", "energy_above_hull_meV_per_atom": 16, "magnetic_order": "ferromagnetic", "kind_of_order_is_decided_in_this_method": false}, "notes_on_the_results": {"notes": ["Part of Pu 6d lies far down, among the s bands, which pull its lower mark down to −12.7 eV, and can pull its centre too, which comes out at −4.47 eV, so neither is given as a value.", "Part of Sb 5p lies far down, among the s bands, which pull its lower mark down to −10.1 eV, and can pull its centre too, which comes out at −4.26 eV, so neither is given as a value.", "Energies are from the Fermi level, and states are counted down to −12 eV, or −17 for Cs 5p, Pu 6d, Sb 5s, Sb 5p and Se 4p. A shell may have gaps between its marks, so its centre is a mean and needn't be a level. Weight in a distant band can pull a mark far out, and the centre too.", "Within 1.5 eV of the Fermi level the density of states, per eV and atom and averaged over about 0.1 eV, is highest (1.47) at −1.25 eV. It stays above half of that from −2.88 to −0.83 eV, which reaches beyond those 1.5 eV. Unaveraged, it is under 0.002, as in a gap or a very light band, from about +1.00 to +1.50 eV.", "The remaining notes are on the crystal's structure and ground state.", "The ground state's moments on plutonium are the spins alone, without the orbital moments that spin–orbit coupling brings. The real moments on plutonium, and their order, may be quite different, or they may vanish.", "The magnetic order is undecided, since the lowest states are too close to rank with confidence.", "The ground state's Fermi level lies less than 0.1 eV below a gap of about 0.4 eV, with 1 hole between them for every 15 atoms. r²SCAN puts the filled 5f levels of plutonium too high and the empty ones too low, which can close a gap, and then makes its magnetic order unreliable."]}, "run_times": {"this_property": ["Our DFT code, r²SCAN+rVV10 single point with density of states (15 atoms, 5×5×5 k-mesh, 10×10×10 k-mesh for the density of states, spin-polarised): 1.7 min on 16 vCPUs (AMD EPYC)."]}}